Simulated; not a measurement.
{"material": "amorphous Si₄₈Al₃₂B₂₀ oxide", "nominal_atomic_percent": {"Al": 11.68, "B": 7.3, "O": 63.5, "Si": 17.52}, "how_its_cells_were_made": "The learned potential PET-MAD-S 1.6 cooled 6 melts of about 100 atoms (starting temperature 4100 to 4400 K) at 110 to 120 K/ps, with its pressure corrected to DFT's, to 45% of their starting temperature, and then to 300 K in a few ps. VASP, in r²SCAN+rVV10 without spin, then relaxed each glass's atoms and volume at 0 K. Springs kept the hot anions from pairing. So fast a quench leaves more disorder than a real glass has, and the composition may really crystallise or unmix.", "cell": "Number 1 of 6. One cell's values scatter about the glass's.", "atoms_in_the_cell": {"Al": 11, "B": 7, "O": 61, "Si": 17}, "structure": {"method": "A learned potential's quench, last relaxed in r²SCAN+rVV10 by our DFT code.", "cubic_cell_side_angstrom": 11.095, "positions_angstrom": {"Al": [[3.39, 10.78, 7.31], [3.81, 4.74, 1.56], [6.27, 6.47, 2.19], [3.78, 2.7, 8.6], [0.56, 8.55, 7.16], [5.75, 6.51, 10.64], [2.69, 2.0, 1.79], [0.69, 0.19, 6.61], [3.77, 10.23, 1.37], [1.71, 10.66, 10.93], [6.68, 3.66, 9.53]], "B": [[10.99, 1.42, 4.57], [2.71, 6.93, 8.18], [1.5, 1.21, 8.67], [9.85, 10.32, 5.15], [5.37, 8.12, 4.28], [4.11, 2.92, 10.74], [2.12, 8.21, 2.91]], "O": [[2.17, 7.58, 6.85], [7.51, 9.8, 0.44], [1.78, 10.07, 7.19], [5.34, 10.91, 1.42], [6.1, 5.48, 6.63], [2.99, 9.1, 2.42], [10.8, 2.69, 4.29], [10.98, 8.59, 8.79], [4.29, 3.92, 7.57], [11.05, 5.18, 1.48], [2.93, 1.2, 8.3], [10.4, 5.7, 8.55], [5.11, 8.0, 10.17], [9.6, 4.89, 3.87], [2.51, 5.62, 0.86], [2.52, 0.4, 1.15], [7.58, 1.29, 0.86], [2.64, 7.97, 9.15], [3.68, 4.4, 3.21], [5.21, 5.62, 1.0], [0.47, 4.17, 10.29], [5.81, 5.29, 9.32], [4.43, 8.11, 5.29], [1.27, 2.89, 1.46], [6.52, 8.84, 4.51], [7.1, 7.09, 0.61], [4.09, 2.99, 1.03], [10.89, 4.62, 6.17], [3.62, 0.58, 5.83], [7.62, 3.78, 5.21], [9.43, 8.08, 11.0], [2.03, 7.9, 4.26], [7.35, 3.55, 7.93], [7.53, 3.72, 11.01], [10.62, 10.03, 6.26], [2.71, 3.12, 5.36], [7.96, 3.2, 2.59], [10.69, 7.29, 6.42], [9.99, 0.49, 4.59], [3.18, 1.52, 3.36], [9.01, 9.42, 4.66], [2.98, 3.18, 10.07], [8.25, 8.28, 2.44], [1.92, 5.78, 8.58], [1.18, 7.54, 2.11], [5.19, 2.62, 9.87], [8.59, 5.68, 6.76], [7.17, 5.57, 3.28], [4.4, 9.83, 8.31], [3.32, 9.81, 10.73], [0.55, 6.81, 10.67], [1.15, 0.77, 9.86], [0.53, 9.47, 0.13], [7.5, 10.73, 2.9], [0.64, 1.52, 7.67], [4.07, 6.61, 7.87], [5.21, 7.49, 3.09], [1.17, 0.94, 5.02], [9.83, 2.85, 0.79], [3.23, 5.74, 5.38], [1.21, 4.81, 3.98]], "Si": [[0.11, 3.71, 0.74], [8.13, 8.36, 0.81], [3.0, 7.34, 5.43], [3.94, 8.87, 9.52], [2.81, 1.57, 4.88], [10.9, 8.37, 10.35], [7.45, 4.55, 6.64], [1.1, 6.28, 1.15], [5.0, 5.34, 7.78], [8.22, 2.79, 1.04], [10.9, 4.3, 4.59], [6.94, 11.01, 1.4], [10.17, 5.89, 6.94], [7.78, 9.32, 3.63], [2.73, 4.51, 4.49], [0.61, 5.53, 9.45], [8.07, 4.35, 3.73]]}}, "density": {"method": "The volume that VASP's r²SCAN+rVV10 gave after the learned potential's quench.", "known_error": "It was 4% from the measured density (root mean square) in 45 oxide glasses and dense films.", "g_per_cm3": 2.22}, "thermal_conductivity": {"method": "Calculated by the harmonic theory of Allen and Feldman, in r²SCAN+rVV10 without spin, by our plane-wave PAW DFT code. That relaxed the cell's atoms again at its volume, to 0.003 eV/Å, and found its force constants by perturbation theory, at 500 eV and Γ. They were interpolated to 4×4×4 wavevectors, with the long-ranged forces of the Born charges. A mode's diffusivity sums its couplings to the others by the heat flux, and we gave that sum's delta function a Gaussian's standard deviation of 1.7 meV, which is four spacings of the lower half of the modes. The modes have Bose–Einstein statistics, and the structure is frozen at every temperature. Anharmonicity, the long free paths of sound waves, any electrons' heat and a film's interfaces are left out.", "known_error": "It usually reads low, and it failed its check on films. For about 55 bulk oxide glasses at room temperature, it gave a median 0.8 of the measured value, and 0.65 to 1.1 for eight in ten. About a quarter of those were measured as diffusivities, which we multiplied by our own heat capacities. For 19 oxide and nitride films the median was 0.8 too, but that range was 0.5 to 1.6, and it predicted the changes between one laboratory's films no better than assuming none. In–Zn and In–Ga–Zn oxides read 0.45 to 0.75, and no oxide of Hf or Zr could be checked. Other temperatures are nearly unchecked, and the cold values can be much lower still, as Si₃N₄'s was at 100 K.", "at_300_k_w_per_m_k": 0.821, "along_x_y_and_z_at_300_k_w_per_m_k": [0.822, 0.798, 0.842], "by_temperature_w_per_m_k": {"100 K": 0.396, "150 K": 0.558, "200 K": 0.674, "250 K": 0.758, "300 K": 0.821, "400 K": 0.907, "500 K": 0.96, "600 K": 0.994}}, "dielectric_response": {"method": "Perturbation theory in r²SCAN+rVV10 by our DFT code, on a shifted 2×2×2 mesh, with the ions' part from the harmonic modes at Γ. One soft mode can dominate that part in a cell.", "known_error": "These weren't themselves checked against measurements. In 356 oxide cells both constants were a median 2% above those of a method in VASP, whose static constant erred by about 25% against measured oxides. That one was 1.6 to 1.8 times too high for five of nine films with much La or Zr, and only 0.4 to 0.6 of the four highest measured constants, those of Nb₂O₅, SrTa₂O₆, LaLuO₃ and a bismuth borate.", "electronic_dielectric_constant": 2.2, "static_dielectric_constant": 4.3, "mean_born_charges_e": {"Al": 2.62, "B": 2.17, "O": -1.61, "Si": 3.19}}, "run_times": ["r²SCAN+rVV10 relaxation, perturbation theory with a field and Allen–Feldman sums in our DFT code (96 atoms): 430 s on 16 vCPUs (AMD EPYC)."]}